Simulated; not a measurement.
{"material": "monolayer InSe on Cu(111)", "family": "contacts to monolayer semiconductors", "design": {"channel": "InSe", "contact": "Cu", "face": null}, "system": "monolayer InSe on Cu(111)", "channel": "InSe", "contact": "Cu", "contact_structure": "fcc", "contact_face": "(111)", "method": "One unstrained sheet on a slab of the contact, relaxed in r²SCAN+rVV10 by our DFT code, with 0.1 eV of Gaussian smearing, from a structure that the learned potential PET-MAD had chosen and relaxed. The free sheet's HSE06 band edges, with spin–orbit shifts from r²SCAN in VASP, are placed by the electrostatic potential at the sheet's innermost atoms. The values are the cells' weighted mean.", "check_against_measurements": {"summary": "Against published spectra of 18 monolayers on clean conductors (such as those of Bruix et al.), hole barriers were 0.20 eV off (root mean square, and 0.64 at worst), and the change from one channel to another 0.13 eV off, while three monolayer transistors' electron barriers (Xing et al. and Liu et al.) were 0.16 to 0.63 eV under the calculated ones. The change from one contact to another is much less sure: in those spectra it was 0.23 eV off, no better than predicting no change (0.20), and in devices, mostly of thicker flakes that were calculated as one sheet, it was 0.34 eV off against 0.42, a gain that rests on one laboratory's series, with only 5 of 14 large calculated changes measured at half their size or more. One more measured contact gave no result, as its relaxation didn't settle. A later comparison, with one spectrum each of MoSSe, WSSe, PtTe₂, phosphorene, arsenene and PbI₂ (such as that of Sakano et al.), was worse: their hole barriers were 0.38 eV off (0.73 for phosphorene), and a change of channel 0.41 eV, against 0.73 for predicting none. Beyond those, only the dichalcogenides of Mo and W, PtSe₂, InSe and GaSe were compared. The other properties, the metallic compounds and most of the other contacts weren't.", "properties": {"electron barrier": {"bar": "missed, with an error of 0.23 eV in a change of contact in spectra, against 0.20 for predicting no change, though it met the bar in devices and, over all the spectra, for a change of channel", "least_change_taken_as_resolved": "0.45 eV"}, "hole barrier": {"bar": "missed, with an error of 0.23 eV in a change of contact in spectra, against 0.20 for predicting no change, though it met the bar in devices and, over all the spectra, for a change of channel", "least_change_taken_as_resolved": "0.45 eV"}}, "failed": {"a barrier's change between two contacts, against spectra": "an error in a change of 0.23 eV, against a bar of 0.40 and 0.20 for predicting no change, though it beat that against devices"}}, "limits": "This is an ideal, clean and static contact to an undoped sheet, unlike a metal that is evaporated straight onto one. The free sheet's edges are moved rigidly, which leaves out the contact's screening of the gap and the mixing of their states. Barriers read from transistors can be far lower. Only Fe, Co and Ni have spin, and no charge density wave is looked for. The sheet can shift one thin slab's work function by up to about 0.3 eV.", "caution": "Some of these results are doubtful; see the notes after them.", "definitions": "The electron barrier is the sheet's conduction edge less the Fermi level, and the hole barrier the Fermi level less its valence edge. The spacing is between the two facing planes of atoms. The work of separation parts the two without letting either relax.", "free_sheet": {"lattice_A": [4.007, 4.007], "ionisation_energy_eV": 6.473, "electron_affinity_eV": 4.061}, "values": {"electron_barrier_eV": 0.264, "hole_barrier_eV": 2.148, "work_function_of_slab_underside_eV": 4.707, "vacuum_level_change_on_adding_sheet_eV": -0.307, "rigid_work_of_separation_J_per_m2": 0.865, "spacing_between_outer_planes_A": 2.303}, "cells": [{"contact_thickness": "5 planes", "contact_strains": [0.0418, 0.0418], "area_A2": 41.72, "weight": 0.5, "values": {"electron_barrier_eV": 0.272, "hole_barrier_eV": 2.14, "work_function_of_slab_underside_eV": 4.71, "vacuum_level_change_on_adding_sheet_eV": -0.303, "rigid_work_of_separation_J_per_m2": 0.853, "spacing_between_outer_planes_A": 2.291}, "largest_force_eV_per_A": 0.039, "structure_from_learned_potential": {"cell_A": [[0.0, 6.941, 0.0], [-6.011, -3.47, 0.0], [0.0, 0.0, 29.81]], "symbols": ["In", "In", "Se", "Se", "In", "In", "Se", "Se", "In", "In", "Se", "Se", "Cu", "Cu", "Cu", "Cu", "Cu", "Cu", "Cu", "Cu", "Cu", "Cu", "Cu", "Cu", "Cu", "Cu", "Cu", "Cu", "Cu", "Cu", "Cu", "Cu", "Cu", "Cu", "Cu", "Cu", "Cu", "Cu", "Cu", "Cu", "Cu", "Cu", "Cu", "Cu", "Cu", "Cu", "Cu"], "positions_A": [[-4.782, -0.055, 21.503], [-4.76, -0.05, 18.676], [-4.82, 2.241, 22.81], [-4.81, 2.234, 17.217], [-0.807, -0.109, 21.487], [-0.815, -0.154, 18.656], [-0.806, 2.235, 22.716], [-0.801, 2.234, 17.447], [-2.843, 3.412, 21.505], [-2.856, 3.404, 18.68], [-2.806, 5.711, 22.806], [-2.819, 5.682, 17.216], [0.011, 0.002, 14.945], [-0.852, 2.47, 15.009], [-2.566, 0.496, 14.94], [-4.287, -1.483, 14.958], [-1.72, 4.948, 14.965], [-3.436, 2.961, 14.951], [-5.158, 0.994, 14.966], [-4.866, 2.479, 12.987], [-5.724, -1.983, 12.987], [-1.431, -0.496, 12.987], [-3.148, 4.462, 12.987], [-0.572, 3.966, 12.987], [-2.29, 1.983, 12.987], [-4.007, 0.0, 12.987], [-3.721, 1.487, 10.986], [-4.58, 3.966, 10.986], [-0.286, 5.453, 10.986], [-2.004, 3.47, 10.986], [-5.438, -0.496, 10.986], [-1.145, 0.992, 10.986], [-2.862, -0.992, 10.986], [-2.576, 0.496, 8.98], [-3.435, 2.974, 8.98], [-5.152, 0.992, 8.98], [-0.859, 2.479, 8.98], [-4.293, -1.487, 8.98], [0.0, 0.0, 8.98], [-1.717, 4.958, 8.98], [-1.431, -0.496, 7.0], [-2.29, 1.983, 7.0], [-4.007, 0.0, 7.0], [-5.724, -1.983, 7.0], [-3.148, 4.462, 7.0], [-4.866, 2.479, 7.0], [-0.572, 3.966, 7.0]]}, "structure_after_dft": {"cell_A": [[0.0, 6.941, 0.0], [-6.011, -3.47, 0.0], [0.0, 0.0, 29.81]], "symbols": ["In", "In", "Se", "Se", "In", "In", "Se", "Se", "In", "In", "Se", "Se", "Cu", "Cu", "Cu", "Cu", "Cu", "Cu", "Cu", "Cu", "Cu", "Cu", "Cu", "Cu", "Cu", "Cu", "Cu", "Cu", "Cu", "Cu", "Cu", "Cu", "Cu", "Cu", "Cu", "Cu", "Cu", "Cu", "Cu", "Cu", "Cu", "Cu", "Cu", "Cu", "Cu", "Cu", "Cu"], "positions_A": [[-4.798, -0.035, 21.464], [-4.769, 0.069, 18.661], [-4.811, 2.273, 22.75], [-4.841, 2.337, 17.144], [-0.8, -0.057, 21.462], [-0.826, -0.072, 18.658], [-0.804, 2.271, 22.71], [-0.83, 2.329, 17.455], [-2.821, 3.433, 21.463], [-2.908, 3.516, 18.663], [-2.805, 5.743, 22.744], [-2.835, 5.792, 17.181], [0.006, 0.0, 14.958], [-0.86, 2.472, 15.02], [-2.569, 0.485, 14.957], [-4.296, -1.492, 14.964], [-1.721, 4.945, 14.964], [-3.433, 2.957, 14.958], [-5.166, 0.977, 14.961], [-4.866, 2.479, 12.994], [-5.724, -1.983, 12.994], [-1.431, -0.496, 12.994], [-3.148, 4.462, 12.994], [-0.572, 3.966, 12.994], [-2.29, 1.983, 12.994], [-4.007, 0.0, 12.994], [-3.721, 1.487, 11.001], [-4.58, 3.966, 11.001], [-0.286, 5.453, 11.001], [-2.004, 3.47, 11.001], [-5.438, -0.496, 11.001], [-1.145, 0.992, 11.001], [-2.862, -0.992, 11.001], [-2.576, 0.496, 9.012], [-3.435, 2.974, 9.012], [-5.152, 0.992, 9.012], [-0.859, 2.479, 9.012], [-4.293, -1.487, 9.012], [0.0, 0.0, 9.012], [-1.717, 4.958, 9.012], [-1.431, -0.496, 7.053], [-2.29, 1.983, 7.053], [-4.007, 0.0, 7.053], [-5.724, -1.983, 7.053], [-3.148, 4.462, 7.053], [-4.866, 2.479, 7.053], [-0.572, 3.966, 7.053]]}}, {"contact_thickness": "6 planes", "contact_strains": [0.0418, 0.0418], "area_A2": 41.72, "weight": 0.5, "values": {"electron_barrier_eV": 0.257, "hole_barrier_eV": 2.155, "work_function_of_slab_underside_eV": 4.705, "vacuum_level_change_on_adding_sheet_eV": -0.312, "rigid_work_of_separation_J_per_m2": 0.876, "spacing_between_outer_planes_A": 2.315}, "largest_force_eV_per_A": 0.023, "structure_from_learned_potential": {"cell_A": [[0.0, 6.941, 0.0], [-6.011, -3.47, 0.0], [0.0, 0.0, 31.826]], "symbols": ["In", "In", "Se", "Se", "In", "In", "Se", "Se", "In", "In", "Se", "Se", "Cu", "Cu", "Cu", "Cu", "Cu", "Cu", "Cu", "Cu", "Cu", "Cu", "Cu", "Cu", "Cu", "Cu", "Cu", "Cu", "Cu", "Cu", "Cu", "Cu", "Cu", "Cu", "Cu", "Cu", "Cu", "Cu", "Cu", "Cu", "Cu", "Cu", "Cu", "Cu", "Cu", "Cu", "Cu", "Cu", "Cu", "Cu", "Cu", "Cu", "Cu", "Cu"], "positions_A": [[-3.814, 5.898, 23.516], [-3.802, 5.873, 20.69], [-3.777, 8.192, 24.826], [-3.762, 8.152, 19.226], [0.258, 5.896, 23.522], [0.306, 5.881, 20.694], [0.221, 8.196, 24.821], [0.253, 8.17, 19.239], [-1.782, 9.315, 23.503], [-1.763, 9.261, 20.672], [-1.78, 11.659, 24.731], [-1.746, 11.645, 19.456], [-0.01, -0.0, 16.978], [-0.85, 2.479, 16.964], [-2.581, 0.484, 16.974], [-4.299, -1.504, 16.962], [-1.717, 4.944, 17.02], [-3.428, 2.972, 16.955], [-5.15, 0.992, 16.974], [-4.866, 2.479, 14.999], [-5.724, -1.983, 14.999], [-1.431, -0.496, 14.999], [-3.148, 4.462, 14.999], [-0.572, 3.966, 14.999], [-2.29, 1.983, 14.999], [-4.007, 0.0, 14.999], [-3.721, 1.487, 12.996], [-4.58, 3.966, 12.996], [-0.286, 5.453, 12.996], [-2.004, 3.47, 12.996], [-5.438, -0.496, 12.996], [-1.145, 0.992, 12.996], [-2.862, -0.992, 12.996], [-2.576, 0.496, 10.988], [-3.435, 2.974, 10.988], [-5.152, 0.992, 10.988], [-0.859, 2.479, 10.988], [-4.293, -1.487, 10.988], [0.0, 0.0, 10.988], [-1.717, 4.958, 10.988], [-1.431, -0.496, 8.981], [-2.29, 1.983, 8.981], [-4.007, 0.0, 8.981], [-5.724, -1.983, 8.981], [-3.148, 4.462, 8.981], [-4.866, 2.479, 8.981], [-0.572, 3.966, 8.981], [-0.286, 5.453, 7.0], [-1.145, 0.992, 7.0], [-2.862, -0.992, 7.0], [-4.58, 3.966, 7.0], [-2.004, 3.47, 7.0], [-3.721, 1.487, 7.0], [-5.438, -0.496, 7.0]]}, "structure_after_dft": {"cell_A": [[0.0, 6.941, 0.0], [-6.011, -3.47, 0.0], [0.0, 0.0, 31.826]], "symbols": ["In", "In", "Se", "Se", "In", "In", "Se", "Se", "In", "In", "Se", "Se", "Cu", "Cu", "Cu", "Cu", "Cu", "Cu", "Cu", "Cu", "Cu", "Cu", "Cu", "Cu", "Cu", "Cu", "Cu", "Cu", "Cu", "Cu", "Cu", "Cu", "Cu", "Cu", "Cu", "Cu", "Cu", "Cu", "Cu", "Cu", "Cu", "Cu", "Cu", "Cu", "Cu", "Cu", "Cu", "Cu", "Cu", "Cu", "Cu", "Cu", "Cu", "Cu"], "positions_A": [[-3.772, 5.886, 23.479], [-3.837, 5.935, 20.675], [-3.754, 8.196, 24.76], [-3.769, 8.206, 19.199], [0.265, 5.89, 23.476], [0.301, 5.949, 20.668], [0.249, 8.195, 24.766], [0.237, 8.224, 19.174], [-1.75, 9.334, 23.473], [-1.762, 9.296, 20.665], [-1.753, 11.663, 24.721], [-1.766, 11.692, 19.454], [-0.016, -0.014, 16.956], [-0.855, 2.476, 16.95], [-2.585, 0.478, 16.958], [-4.295, -1.509, 16.947], [-1.723, 4.943, 17.01], [-3.433, 2.962, 16.945], [-5.158, 0.984, 16.958], [-4.866, 2.479, 14.99], [-5.724, -1.983, 14.99], [-1.431, -0.496, 14.99], [-3.148, 4.462, 14.99], [-0.572, 3.966, 14.99], [-2.29, 1.983, 14.99], [-4.007, 0.0, 14.99], [-3.721, 1.487, 12.995], [-4.58, 3.966, 12.995], [-0.286, 5.453, 12.995], [-2.004, 3.47, 12.995], [-5.438, -0.496, 12.995], [-1.145, 0.992, 12.995], [-2.862, -0.992, 12.995], [-2.576, 0.496, 11.004], [-3.435, 2.974, 11.004], [-5.152, 0.992, 11.004], [-0.859, 2.479, 11.004], [-4.293, -1.487, 11.004], [0.0, 0.0, 11.004], [-1.717, 4.958, 11.004], [-1.431, -0.496, 9.015], [-2.29, 1.983, 9.015], [-4.007, 0.0, 9.015], [-5.724, -1.983, 9.015], [-3.148, 4.462, 9.015], [-4.866, 2.479, 9.015], [-0.572, 3.966, 9.015], [-0.286, 5.453, 7.054], [-1.145, 0.992, 7.054], [-2.862, -0.992, 7.054], [-4.58, 3.966, 7.054], [-2.004, 3.47, 7.054], [-3.721, 1.487, 7.054], [-5.438, -0.496, 7.054]]}}], "notes_on_the_results": {"notes": ["some of the sheet's atoms lie about a bond's length from the contact's, so mixed states may lie in its gap"]}, "run_times": ["starting structure from the learned potential PET-MAD, 2 runs (47 to 54 atoms): 44 s each on 16 vCPUs (AMD EPYC).", "r²SCAN+rVV10 relaxation in our DFT code, 2 runs (47 to 54 atoms): 230 to 740 s each on 16 vCPUs (AMD EPYC, Intel Xeon).", "r²SCAN+rVV10 single point in our DFT code, 2 runs (47 to 54 atoms): 159 to 299 s each on 16 vCPUs (AMD EPYC, Intel Xeon).", "r²SCAN+rVV10 single points on the whole and its two parts in our DFT code, 2 runs (47 to 54 atoms): 74 to 129 s each on 16 vCPUs (AMD EPYC, Intel Xeon)."]}